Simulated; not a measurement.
{"formula": "La2OS2", "space_group": "Pnma", "property": "elastic stiffness", "method": {"name": "r²SCAN, from the stresses under strains of about 1% with the atoms relaxed, at 0 K", "program": "dft", "known_error": "In our tests of r²SCAN on semiconductors and insulators without moments, the bulk modulus was typically 6% from the measured one (167 crystals), and the shear modulus 4%, mostly too high (57)."}, "notes": ["The constants are the independent ones, in Voigt's notation, with x along a and y in the plane of a and b.", "The first three moduli are a polycrystal's, as Hill's means of Reuss's and Voigt's bounds, and they give the sound speeds and the Debye temperature. The hydrostatic bulk modulus is a single crystal's, in the limit of zero pressure. The minimum conductivity is Cahill's estimate of what vibrations alone would carry in the same solid fully disordered, at high temperature, and isn't the crystal's.", "An elastically stable crystal can still have unstable vibrations.", "The remaining notes are on the crystal's structure and ground state.", "The gap in r²SCAN is typically 20 to 30% too narrow, by our tests."], "caution": "The crystal's structure or ground state is in some doubt; see the notes after the results.", "structure": {"cell": {"a": 15.997, "b": 4.084, "c": 7.143}, "sites": [["La", "4c", 0.039, 0.25, 0.2082], ["La", "4c", 0.1727, 0.25, 0.7582], ["O", "4c", 0.0329, 0.25, 0.8665], ["S", "4c", 0.3261, 0.25, 0.5415], ["S", "4c", 0.3936, 0.25, 0.0137]], "relaxed_in": "r²SCAN", "starting_structure": "a calculated one from the Materials Project"}, "values": {"bulk_modulus_GPa": 63.7, "shear_modulus_GPa": 29.1, "young_modulus_GPa": 75.8, "poisson_ratio": 0.3, "elastically_stable": true, "elastic_constants_GPa": {"C11": 74.4, "C12": 43.3, "C13": 34.9, "C22": 140, "C23": 49.0, "C33": 136, "C44": 24.7, "C55": 28.0, "C66": 23.8}, "density_g_per_cm3": 5.09, "hydrostatic_bulk_modulus_GPa": 60.3, "bulk_modulus_bounds_GPa": [60.3, 67.1], "shear_modulus_bounds_GPa": [28.1, 30.1], "universal_anisotropy_index": 0.49, "bulk_over_shear_modulus": 2.19, "young_moduli_along_x_y_z_GPa": [57.7, 108, 112], "linear_compressibilities_along_x_y_z_per_TPa": [10.1, 2.69, 3.81], "longitudinal_sound_speed_km_per_s": 4.49, "transverse_sound_speed_km_per_s": 2.39, "mean_sound_speed_km_per_s": 2.67, "debye_temperature_K": 278, "minimum_lattice_thermal_conductivity_W_per_m_K": 0.63}, "ground_state": {"method": "r²SCAN", "program": "dft", "energy_above_hull_meV_per_atom": 8, "magnetic_order": "none"}, "notes_on_the_results": {"notes": ["The remaining notes are on the crystal's structure and ground state.", "The crystal lies 8 meV per atom above another structure of this formula, one from the Materials Project in space group P2_1/c."]}, "run_times": {"this_property": ["r²SCAN relaxation in a fixed cell for the elastic constants, 7 runs (20 atoms, 40 k-points): from 15 s (3 steps) to 29 s (5 steps) on 16 vCPUs (AMD EPYC), summing to 2.6 min."]}}